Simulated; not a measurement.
{"formula": "Y2Rh12Si7", "space_group": "P-3", "property": "Bader charges", "method": {"name": "r²SCAN, with Bader's analysis of the density", "program": "our DFT code", "known_error": "In our tests on over 100 crystals, our DFT code's and VASP's mean charges of an element differed by 0.01 e in the median, and by about 0.3 e at most, in perchlorates, where our DFT code's match a calculation with all the electrons."}, "notes": ["Sites are numbered by element in the order of the structure's list, and are given only where an element's atoms differ by 0.05 e or more.", "A Bader charge is not an oxidation state: in a salt it's usually smaller, and in an alloy it also counts how the atoms share the space.", "Our own script averages the atoms' charges, and gives any maximum of the density on a bond between two like atoms of a non-metal or metalloid to those atoms.", "Electrons between the atoms, as in an electride, count as an atom's unless the density has a maximum there."], "structure": {"cell": {"a": 9.66, "c": 3.833}, "sites": [["Y", "2d", "1/3", "2/3", 0.249], ["Rh", "6g", 0.0626, 0.4431, 0.7483], ["Rh", "6g", 0.1191, 0.2622, 0.2441], ["Si", "1a", 0, 0, 0], ["Si", "6g", 0.1098, 0.7098, 0.7485]], "relaxed_in": "r²SCAN", "starting_structure": "a calculated one from the Alexandria database"}, "values": {"mean_charges_e": {"Y": 1.82, "Rh": -0.76, "Si": 0.79}, "charges_of_unlike_sites_e": {"Rh1": -0.84, "Rh2": -0.68, "Si1": 0.98, "Si2": 0.76}, "mean_basin_volumes_Å3": {"Y": 14.2, "Rh": 17.2, "Si": 10.7}}, "ground_state": {"method": "r²SCAN", "program": "our DFT code", "energy_above_hull_meV_per_atom": 0, "magnetic_order": "none"}, "run_times": {"this_property": ["Our DFT code, r²SCAN single point with Bader charges (21 atoms, 325 k-points): 42 s on 16 vCPUs (Intel Xeon)."]}}